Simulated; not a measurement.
{"formula": "C4H8Cl4N3O2P3", "space_group": "Cc", "property": "band gap", "method": {"name": "HSE06, without phonons or spin–orbit coupling, but for the values that name the coupling", "program": "dft", "known_error": "In our tests on crystals of molecules or rare-gas atoms, HSE06's gap was 2 to 4.6 eV narrower than our G₀W₀'s and 3.8 narrower than one measured band gap, though 0.3 above one edge of absorption."}, "notes": ["Coordinates of k are in the reciprocal axes of the conventional cell."], "values": {"band_gap_eV": 5.78, "gap_type": "direct", "valence_top_at": "zone-boundary point k = (0.5, 0.5, 0)", "conduction_bottom_at": "zone-boundary point k = (0.5, 0.5, 0)", "least_direct_gap_eV": 5.78, "band_gap_with_spin_orbit_eV": 5.78}, "structure": {"cell": {"a": 14.617, "b": 5.993, "c": 15.366, "beta": 109.48}, "sites": [["C", "4a", 0, 0.0745, 0], ["C", "4a", 0.0163, 0.1756, 0.5015], ["C", "4a", 0.0461, 0.2637, 0.6001], ["C", "4a", 0.4249, 0.2069, 0.942], ["H", "4a", -0.006, 0.2151, 0.6337], ["H", "4a", 0.0506, 0.4455, 0.601], ["H", "4a", 0.0661, 0.1643, 0.037], ["H", "4a", 0.074, 0.2083, 0.4725], ["H", "4a", 0.1169, 0.1983, 0.6415], ["H", "4a", 0.3659, 0.227, 0.9703], ["H", "4a", 0.4375, 0.0299, 0.935], ["H", "4a", 0.4439, 0.3826, 0.53], ["P", "4a", 0.1918, 0.2616, 0.2995], ["P", "4a", 0.2783, 0.2622, 0.1659], ["P", "4a", 0.3752, 0.4479, 0.3359], ["O", "4a", 0.3919, 0.2932, 0.8477], ["O", "4a", 0.47, 0.3406, 0.4055], ["N", "4a", 0.1855, 0.2226, 0.1952], ["N", "4a", 0.2846, 0.3778, 0.3666], ["N", "4a", 0.3702, 0.3807, 0.2344], ["Cl", "4a", 0.0722, 0.4281, 0.2983], ["Cl", "4a", 0.171, 0.0339, 0.8528], ["Cl", "4a", 0.2356, 0.4295, 0.0451], ["Cl", "4a", 0.3175, 0.0326, 0.6254]], "relaxed_in": "r²SCAN+rVV10", "starting_structure": "a measured one from the Crystallography Open Database"}, "ground_state": {"method": "r²SCAN+rVV10", "program": "dft", "energy_above_hull_meV_per_atom": 176, "band_gap_eV": 4.7, "magnetic_order": "none"}, "notes_on_the_results": {"notes": ["The valence bands are as high at the zone-boundary point k = (0.5, 0.5, −0.5), to within 0.01 eV.", "The conduction bands are as low at a point near k = (0.52, 0.43, 0.19), to within 0.01 eV.", "Spin–orbit coupling doesn't change the gap in r²SCAN on this structure, and so is taken not to change HSE06's."]}, "run_times": {"this_property": ["HSE06 single point with band energies (48 atoms, 15 k-points, bands at 6 k-points): 2.1 min on 16 vCPUs (Intel Xeon).", "r²SCAN single point, 2 runs (48 atoms): 12 s (25 k-points) and 48 s (100 k-points) on 16 vCPUs (Intel Xeon).", "r²SCAN single point with band energies, 2 runs (48 atoms, 25 k-points): 21 s (bands at 39 k-points) and 66 s (bands at 60 k-points) on 16 vCPUs.", "r²SCAN+SOC single point with band energies (48 atoms, 25 k-points, with a search for the band edges over many further k-points): 2.8 min on 16 vCPUs (Intel Xeon).", "Together these used 1.9 vCPU-hours.", "Of these, the runs added for a study of the band edges with spin–orbit coupling (methods run: r²SCAN, r²SCAN+SOC) used 83 vCPU-minutes.", "A calculation may also rest on runs that weren't added for it."]}}